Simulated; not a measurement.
{"formula": "VS2Br2", "space_group": "P-1", "property": "band gap", "method": {"name": "HSE06, without phonons or spin–orbit coupling", "program": "dft", "known_error": "In our tests on 44 magnetic insulators of 3d metals, HSE06 missed the measured gap, mostly an edge of absorption, by 0.7 eV on average, and was usually too wide."}, "notes": ["HSE06's band edges were sought on its k-mesh, at points where the ground state's bands lie at or near their edges, and where its own levels pointed to a narrower gap. So a place that symmetry doesn't fix is usually taken from those bands, and is only rough.", "HSE06 can hold up moments and open a false gap in a compound that is really a metal, as many with one d electron or a mixed valence are.", "Coordinates of k are in the reciprocal axes of the conventional cell.", "The remaining notes are on the crystal's structure and ground state.", "r²SCAN+rVV10 can choose the wrong magnetic order, or give one to a crystal that really has none."], "structure": {"cell": {"a": 6.498, "b": 6.508, "c": 7.081, "alpha": 88.58, "beta": 112.66, "gamma": 120.31}, "sites": [["V", "2i", 0.1347, 0.3681, 0.0013], ["S", "2i", 0.1455, 0.5602, 0.297], ["S", "2i", 0.2012, 0.7363, 0.883], ["Br", "2i", 0.2397, 0.0829, 0.2343], ["Br", "2i", 0.3453, 0.3282, 0.7662]], "relaxed_in": "r²SCAN+rVV10", "starting_structure": "a calculated one, made by putting other elements into a structure from the Materials Project or the Crystallography Open Database and relaxing it with the learned potential PET-OMat"}, "values": {"band_gap_eV": 2.5, "gap_type": "indirect", "valence_top_at": "zone-boundary point k = (0.5, 0, 0)", "conduction_bottom_at": "near k = (0.2, 0.4, −0.19)", "least_direct_gap_eV": 2.58, "least_direct_gap_at": "zone-boundary point k = (0.5, 0, 0)"}, "ground_state": {"method": "r²SCAN+rVV10", "program": "dft", "energy_above_hull_meV_per_atom": 26, "band_gap_eV": 1.44, "magnetic_order": "antiferromagnetic"}, "run_times": {"this_property": ["HSE06 single point with band energies (10 atoms, 48 k-points, bands at 7 k-points, spin-polarised): 58 s on 16 vCPUs (Intel Xeon 6975P-C)."]}}